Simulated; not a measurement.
{"formula": "YZr2", "space_group": "Cmcm", "property": "optical response and colour of a metal", "method": {"name": "r²SCAN", "program": "dft", "known_error": "In our tests on 21 metals, its reflectance near 633 nm missed the measured one by 4 percentage points in the median, but by 19 to 28 in copper, TiN and AuAl₂, and in an earlier test by 38 in VN."}, "notes": ["The spectrum is that of independent particles, without local fields or spin–orbit coupling. The free electrons' damping isn't calculated, but taken as 0.1 eV. The transitions between bands are smeared by 0.1 eV, and their lifetimes, which would smooth peaks and dips, are left out.", "A reflectance is a flat surface's at normal incidence, and the colour is that of its mirror reflection in daylight. They and ε are means over polarisations. The film is free-standing and has that mean ε, and the sunlight is AM1.5G. The sphere is far smaller than the wavelength, and a value for a range is a mean over photon energy.", "The lowest plasmon is taken as the first energy at which ε₁ rises through zero with an ε₂ under 2, or under 5 if that zero is sharp. The strongest peak of energy loss can lie far higher. Over 8 eV ε₁ often grazes zero, so the plasmon can be many eV wide, and another zero could have counted. Its energy hasn't been tested against measurement."], "values": {"unscreened_plasma_energy_of_free_electrons_eV": 2.6, "least_unscreened_plasma_energy_over_polarisations_eV": 1.56, "polarisation_of_plasmon_and_onset": "along a", "lowest_plasmon_eV": 14.78, "interband_onset_eV": null, "reflectance_percent": {"450 nm": 58, "550 nm": 59, "633 nm": 60, "650 nm": 60}, "permittivity_at_633_nm": {"ε1": -4.2, "ε2": 24}, "interband_ε2": {"0.5 eV": 67, "0.75 eV": 62, "1 eV": 40, "1.25 eV": 33, "1.5 eV": 35, "2 eV": 24, "3 eV": 14, "5 eV": 6.3}, "plasmonic_quality_−ε1/ε2_at_633_nm": 0.17, "colour_CIELAB": {"L*": 81, "a*": 1, "b*": 1, "C*": 2}, "sunlight_absorbed_by_an_opaque_piece_percent": 39, "daylight_through_a_10_nm_film_percent": 20, "width_of_hyperbolic_range_eV": 0.0, "absorption_of_a_small_sphere_in_water_um2_per_um3": {"400 to 700 nm": 14, "700 to 1350 nm": 4.3}, "mean_interband_ε2_from_800_to_2500_nm": 46}, "structure": {"cell": {"a": 3.337, "b": 17.835, "c": 5.285}, "sites": [["Y", "4c", 0, 0.0579, 0.25], ["Zr", "4c", 0, 0.3745, 0.25], ["Zr", "4c", 0, 0.7248, 0.25]], "relaxed_in": "r²SCAN", "starting_structure": "a calculated one from the Open Quantum Materials Database"}, "ground_state": {"method": "r²SCAN", "program": "dft", "energy_above_hull_meV_per_atom": 74, "magnetic_order": "none"}, "notes_on_the_results": {"notes": ["The free electrons' plasma energy is 2.60 eV (3.3 along a, 1.6 along b and 2.7 along c). The plasmon is given for light polarised along a, where the crystal conducts best. That polarisation's ε₁ first rises through zero at 0.77 eV, but with an ε₂ of 39 that is too damped to count as a plasmon. The lowest zero that is sharp, or has little loss, is the plasmon at 14.78 eV.", "For light polarised along a, the ε₂ of the transitions between bands is already over 1 at 0.3 eV, the lowest energy that is looked at, so no onset is given. A clear window, in which it stays under 1 just above the plasmon, is looked for only where the plasmon lies under 5 eV.", "At 633 nm, by axis, ε is −0.96 + 30i along a, 2.5 + 20i along b and −14 + 23i along c. Depending on the polarisation, it reflects 61% along a, 52% along b and 69% along c, a contrast of 18 points by the unrounded values.", "The absorption of a small sphere of it in water has no strong, clear peak between 0.5 and 5 eV, but rises to 85 μm² per μm³ by 5 eV. The sphere's plasmon needs ε₁ near −3.5 and a small ε₂.", "From 0.79 eV to 2.19 eV, ε₁ is negative for one polarisation and positive for another, and that is the widest of several such stretches. But to count as hyperbolic it has to be larger in size than ε₂ in both, and no such range is 0.05 eV wide. Within that stretch it comes nearest at 1.24 eV, where ε is 9.1 + 28i along a, −7.4 + 33i along b and 4.9 + 38i along c."]}, "run_times": {"this_property": ["r²SCAN single point with independent-particle optics (6 atoms, 360 k-points, 180-point k-mesh for the optics, 110 bands, k·p interpolation between the k-points): 62 s on 4 vCPUs (AMD EPYC)."]}}